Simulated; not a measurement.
{"formula": "Ba2Ni(OH)6", "space_group": "P2_1/c", "property": "electric field gradients and quadrupole couplings", "method": {"name": "r²SCAN+U (U = 2.4 eV on Ni)", "program": "our DFT code", "known_error": "In our tests on 74 crystals, none a known magnet or with a U, 83 quadrupole couplings lay typically 10% from the measured ones, but small ones can be far off, and in four salts with nearly degenerate d orbitals Fe's Mössbauer splittings were mostly 1.6 to 3 times too large."}, "notes": ["The gradients are for atoms at rest. Vzz is the tensor's principal value of largest size. A coupling is the size of eQVzz/h, for the isotope's tabulated quadrupole moment Q (Stone, IAEA, INDC(NDS)-0833, 2021). A site's number counts its element's sites in the structure's order.", "The gradient at Ni is less sure than the known error says. In our repeats of gradients over 0.3 × 10²¹ V/m² that passed our other checks, our DFT code's and VASP's sizes differed by over a quarter at 17 of 48 sites of Ni and 12 of 44 of Ir, against 4% of all others.", "The gradients are those of the magnetic state, whose order, uneven filling of the orbitals or slight distortion can give a site a gradient or an asymmetry that the structure's symmetry forbids. Where it makes a site's atoms differ, the largest is given. An NQR line leaves out the hyperfine field of that order, which would split it.", "Our tests had no ²H. Where water or a CH₃, NH₃ or NH₄ group turns, a measured coupling is an average, and can be far smaller.", "The remaining notes are on the crystal's structure and ground state.", "In our tests on oxides of divalent Mn or Ni, the gap in r²SCAN with a U was mostly too narrow, by up to 1.8 eV.", "r²SCAN+U can choose the wrong magnetic order, or give one to a crystal that really has none."], "structure": {"cell": {"a": 5.983, "b": 6.26, "c": 10.329, "beta": 125.08}, "sites": [["Ba", "4e", 0.2686, 0.0636, 0.7473], ["Ni", "2a", 0, 0, 0], ["O", "4e", 0.1636, 0.0118, 0.2414], ["O", "4e", 0.2187, 0.7267, 0.0357], ["O", "4e", 0.3415, 0.2056, 0.042], ["H", "4e", 0.2675, 0.1762, 0.4684], ["H", "4e", 0.3194, 0.5801, 0.8075], ["H", "4e", 0.3054, 0.7224, 0.9807]], "relaxed_in": "r²SCAN+U (U = 2.4 eV on Ni)", "starting_structure": "a measured one from the Crystallography Open Database"}, "values": {"sites": {"Ba": {"Vzz_1e21_V_per_m2": 5.9, "asymmetry": 0.6, "isotope": "137Ba", "quadrupole_coupling_size_MHz": 33.6, "highest_NQR_line_MHz": 17.8}, "Ni": {"Vzz_1e21_V_per_m2": 5.61, "asymmetry": 0.35, "isotope": "61Ni", "quadrupole_coupling_size_MHz": 22.0, "highest_NQR_line_MHz": 11.2}, "O1": {"Vzz_1e21_V_per_m2": 12.7, "asymmetry": 0.35, "Vzz_axis": "towards a neighbouring H", "isotope": "17O", "quadrupole_coupling_size_MHz": 7.87, "highest_NQR_line_MHz": 2.31}, "O2": {"Vzz_1e21_V_per_m2": 13.0, "asymmetry": 0.3, "Vzz_axis": "towards a neighbouring H", "isotope": "17O", "quadrupole_coupling_size_MHz": 8.06, "highest_NQR_line_MHz": 2.38}, "O3": {"Vzz_1e21_V_per_m2": 12.6, "asymmetry": 0.33, "Vzz_axis": "towards a neighbouring H", "isotope": "17O", "quadrupole_coupling_size_MHz": 7.8, "highest_NQR_line_MHz": 2.29}, "H1": {"Vzz_1e21_V_per_m2": 4.31, "asymmetry": 0.0, "isotope": "2H", "quadrupole_coupling_size_MHz": 0.298, "highest_NQR_line_MHz": 0.224}, "H2": {"Vzz_1e21_V_per_m2": 4.25, "asymmetry": 0.03, "isotope": "2H", "quadrupole_coupling_size_MHz": 0.293, "highest_NQR_line_MHz": 0.222}, "H3": {"Vzz_1e21_V_per_m2": 4.38, "asymmetry": 0.0, "isotope": "2H", "quadrupole_coupling_size_MHz": 0.303, "highest_NQR_line_MHz": 0.227}}}, "ground_state": {"method": "r²SCAN+U", "program": "our DFT code", "energy_above_hull_meV_per_atom": 0, "magnetic_order": "antiferromagnetic"}, "notes_on_the_results": {"notes": ["By Löwdin's projections, O1's p orbital along the axis of Vzz holds 1.48 electrons, and the two across it 1.81 each on average; O2's p orbital along the axis of Vzz holds 1.48 electrons, and the two across it 1.81 each on average; O3's p orbital along the axis of Vzz holds 1.47 electrons, and the two across it 1.80 each on average. These counts move charge from anions to cations, so they compare only between sites with like neighbours, and to about 0.03 electron. In our tests such counts followed large changes of a gradient, but not always those of about 10%."]}, "run_times": {"this_property": ["Our DFT code, r²SCAN+U single point with electric field gradients (30 atoms, 120 k-points, spin-polarised): 89 s on 16 vCPUs (Intel Xeon).", "Our DFT code, r²SCAN+U single point (30 atoms, 120 k-points, spin-polarised): 66 s on 16 vCPUs (AMD EPYC).", "Together these used 41 vCPU-minutes."]}}